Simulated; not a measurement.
{"fragment": "Ta((CH3)3CN)", "formula": "TaC4H9N", "covered_by": "Al*, 24 in the cell, or 17.2 a nm²", "face": "Al₃Ta(110)", "about": "Part of a network of reactions for the thermal atomic layer deposition of Al3Ta on itself. The slab was cut from the crystal at rev-vdW-DF2's lattice (a = 3.846, c = 8.550 Å), and is 8.1 Å thick, with its lowest 57% of atoms held and Al outermost. In rev-vdW-DF2 it had the lowest surface energy of 23 endings of 9 low-index faces that aren't polar, each in its smallest cell, at chemical potentials midway between those of the film's equilibria with its two neighbouring solids. In rev-vdW-DF2's tests of this slab with Cl, CO and an adatom, a finer k-mesh than the energies' moved an energy of adsorption by up to 0.01 eV (0.7%), a wider cell (where the site was the same) by 0.01 eV (0.6%), and more held layers by 0.04 eV (2.3%), where the percentages are of those energies' mean size.", "method": "Plane-wave PAW DFT in our DFT code. rev-vdW-DF2 made the structures and vibrations, from starts that learned potentials proposed, and r²SCAN+rVV10, optB88-vdW and RPBE are single points on those structures. optB88-vdW is close kin to rev-vdW-DF2, so their agreement shows little. RPBE has no dispersion, so it binds large fragments too weakly, to the slab and to each other. A star marks what is adsorbed. Energies are electronic, with no zero-point energy unless they say so. PET-MAD ran with D3 dispersion. The slab is Al66Ta18, with its lowest 48 atoms held, in a cell of 1.40 nm² by 30 Å, with a dipole correction. Its k-mesh is 2×2 shifted for structures and 3×3 for energies, which are extrapolated from a Gaussian smearing of 0.2 eV. Each energy had a search for lower electronic states. rev-vdW-DF2's also tested for a magnet, and the other methods have spin only where it found one. In a bond or a structure the slab's atoms are marked (s) and the layer's (l), and z is from the slab's highest atom under the layer alone. Atoms count as bonded within 1.22 times the sum of their covalent radii plus 0.1 Å, and hollows of different stacking aren't told apart. Wavenumbers are with the slab held still, so by the reduced mass the stretch of a bond to one of its atoms is too low, by up to about half where that atom is much the lighter. The layer is held still too, so the stretch of a heavy atom's bond to one of its light atoms can be several times too low. The layer serves as the surface. Its atoms stay near their places in the lowest arrangement found in which all touch the slab, and none of the slab's moves by over about 1.8 Å. Each energy is taken against that layer alone. Whatever the equation names is added to the whole layer. Whether such a layer would form, or last at a process's temperature, isn't tested here.", "the_layer_alone_in_rev-vdW-DF2": {"copies_by_their_bonds": {"Al to 1 Al": 12, "Al to 5 Al": 6, "Al to 4 Al and 1 Ta": 6}, "contacts_of_bonding_length_between_copies": {"Al–Al": 72}}, "known_errors": ["Against 9 binding energies of H, O and small molecules on Ru, Rh and Ir, derived from measurements, the mean absolute error was 0.33 eV (29% of the mean size) in rev-vdW-DF2, 0.49 (43%) in r²SCAN+rVV10, 0.33 (29%) in optB88-vdW and 0.29 (25%) in RPBE. In rev-vdW-DF2, all of them were too strong. RPBE's error is mostly that of NH₃ and two alkanes, which it binds too weakly or not at all. In rev-vdW-DF2, 7 differences between them of over 0.2 eV (0.61 on average) were 25% off, and 100% had the right sign. So rev-vdW-DF2 missed our pass mark (0.2 eV and 25%, with differences under 50% off and 85% right in sign). Trends between faces are barely tested. No measured case had a halogen, a precursor or a large ligand, or was on Mo or a compound.", "In all 26 whole reactions that were checked against tabulated enthalpies (of metal halides, carbonyls and RuO₄), all four methods put the way from the gaseous precursor to the film too far uphill, by a mean 1.6 to 1.9 eV a molecule (47% to 57% of the mean size). Their spread doesn't show this error, and how it's shared among the steps is unknown.", "That check is of clean faces. Among spectators only two values were checked, water's binding among O on Ru and CO's barrier to burning among O on Rh (with 0.44 of a layer, against the measured 0.5), and the mean absolute error was 0.18 eV (20% of the mean size) in rev-vdW-DF2, 0.33 (37%) in r²SCAN+rVV10, 0.18 (21%) in optB88-vdW and 0.27 (30%) in RPBE. These are too few for a pass.", "A lower arrangement may exist. A fragment that is no step's reactant has seldom had such a start.", "Of 161 random states and tops on covered faces, a search twice as long from another seed found one lower by over 0.1 eV for 29 (18%), by 1.12 eV at most, and only a higher one for 25. It found one for 1 of the 2 that had none.", "In 14 random cases with no spin in the narrower cells, VASP's r²SCAN+rVV10 gave the saddles' heights over their two ends within 0.008 eV of this program's on average (1.0% of their mean size), and 0.04 eV at worst."], "search": "The learned potential PET-MAD relaxed 112 starts, and then 96 changes to the lowest. Another learned potential relaxed the lowest again, with more starts. DFT relaxed 5 of the proposed structures.", "reaction": "Ta(solid) + 4 CH4(g) + NH3(g) → Ta((CH3)3CN)* + 5 H2(g)", "its_energy_eV": {"covered": {"rev-vdW-DF2": 3.06, "r²SCAN+rVV10": 3.99, "optB88-vdW": 2.59, "RPBE": 4.82, "range": "2.23 eV, 62% of their mean size (1.40 eV without RPBE)", "signs": "agree"}, "clean": {"rev-vdW-DF2": 3.01, "r²SCAN+rVV10": 3.49, "optB88-vdW": 2.83, "RPBE": 4.32}}, "rise_from_the_clean_face_eV": {"rev-vdW-DF2": 0.05, "r²SCAN+rVV10": 0.5, "optB88-vdW": -0.24, "RPBE": 0.5, "range": "0.74 eV, 229% of their mean size (0.74 eV without RPBE)", "signs": "differ"}, "in_rev-vdW-DF2": {"bonded": "Ta to 8 Al; N to 2 Al", "bonded_on_the_clean_face": "Ta to 5 Al and 1 Ta; N to 1 Al", "bonds_to_the_slab_Å": {"Ta1–Al(l)": [2.59, 2.6, 2.77, 2.81, 2.82, 2.83, 3.0, 3.0], "N15–Al(l)": [1.94, 1.95]}, "own_bonds_Å": {"C2–C6": 1.53, "Ta1–C7": 2.79, "C6–C7": 1.53, "C6–C11": 1.53, "Ta1–N15": 2.15, "C6–N15": 1.5}, "bader_charge_e": -2.13, "bader_charges_e": {"Ta1": -0.62, "C2": 0.01, "C6": 0.35, "C7": -0.05, "C11": 0.01, "N15": -1.8}, "work_function_eV": {"the_layer_alone": 4.35, "with_it": 3.64}, "wavenumbers_cm-1": "38 67 70 111 125 148 187 228 233 253 292 304 364 371 473 546 551 761 893 894 920 922 1001 1009 1158 1207 1208 1327 1347 1371 1417 1424 1427 1448 1448 1454 2801 2861 2923 2926 2987 2991 2993 3000 3006", "structure_Å": "Ta1 0.00 0.00 3.75; C2 2.71 -1.23 6.63; H3 2.68 -1.26 7.73; H4 3.77 -1.21 6.31; H5 2.26 -2.17 6.25; C6 1.97 -0.01 6.09; C7 0.49 -0.07 6.49; H8 -0.07 0.82 6.11; H9 0.33 -0.08 7.58; H10 0.01 -1.00 6.10; C11 2.60 1.27 6.64; H12 2.07 2.16 6.26; H13 2.57 1.29 7.74; H14 3.66 1.34 6.32; N15 1.98 0.00 4.60; Al(l) -2.45 1.37 3.56; Al(l) -0.05 -2.24 2.45; Al(l) -0.02 2.25 2.45; Al(l) 2.63 -1.40 3.40; Al(l) -2.49 -1.33 3.56; Al(l) -1.42 0.01 1.31; Al(l) 2.64 1.39 3.42; Al(l) 1.32 0.01 1.32"}, "doubts": ["Some of these results are doubtful; see the notes after them."], "notes_on_the_results": {"doubts": ["Ta((CH3)3CN)* moves distant atoms of the slab or the layer by up to 0.9 Å, so its energy may include a change of the face itself.", "In rev-vdW-DF2 4 of 5 starts of Ta((CH3)3CN)* didn't stay as they were. The lowest of those moved an atom of the surface by 1.7 Å, 0.11 eV above the given state."]}, "run_times": ["a search for a fragment's layers with the learned potential PET-MAD (114 atoms): 2,377 s on 16 vCPUs (AMD EPYC).", "anneals by molecular dynamics, and relaxations with a learned potential, and not DFT (108 atoms): 143 s on one shared H100.", "relaxations with a learned potential, and not DFT, 2 runs (108 to 123 atoms): 1 to 26 s each on one shared H100.", "rev-vdW-DF2 relaxation of a slab in our DFT code, 7 runs (108 to 123 atoms): 69 to 720 s each on 16 vCPUs (AMD EPYC, Intel Xeon).", "rev-vdW-DF2 single point on a slab in our DFT code, with a search for lower electronic states, 4 runs (108 to 123 atoms): 59 to 404 s each on 16 vCPUs (AMD EPYC, Intel Xeon).", "a search for a fragment's poses with the learned potential PET-MAD (123 atoms): 839 s on 16 vCPUs (Intel Xeon).", "r²SCAN+rVV10 single point on a slab in our DFT code, with a search for lower electronic states, 2 runs (108 to 123 atoms): 368 to 835 s each on 16 vCPUs (Intel Xeon).", "optB88-vdW single point on a slab in our DFT code, with a search for lower electronic states, 2 runs (108 to 123 atoms): 53 to 69 s each on 16 vCPUs (AMD EPYC).", "RPBE single point on a slab in our DFT code, with a search for lower electronic states, 2 runs (108 to 123 atoms): 57 to 61 s each on 16 vCPUs (AMD EPYC, Intel Xeon).", "rev-vdW-DF2 force constants of an adsorbate by finite differences in our DFT code, 3 runs (123 atoms): 621 to 1,327 s each on 16 vCPUs (AMD EPYC, Intel Xeon)."]}